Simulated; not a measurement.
{"formula": "Ba3AsN", "space_group": "C2/m", "property": "orbital make-up of the electronic states", "method": {"name": "r²SCAN+rVV10, with Löwdin's projections of the states", "program": "our DFT code", "known_error": "In our tests on 61 crystals, our DFT code and VASP agreed within 0.05 eV on a centre and 1 point on a share nine times in ten, but another choice of orbitals often changes a share by 10 to 60% of itself, and typically moves a centre by 0.1 eV, or by 0.3 for an early metal's d and 0.7 for a metal's p."}, "notes": ["Our DFT code projects the states on free atoms' orbitals, made orthogonal by Löwdin's method, and our own script averages over energy, so counts and shares are approximate.", "A shell's centre is the mean energy of the middle 80% of its filled states, over all its element's atoms, and its marks are the means around their 10% and 90% points. Its count includes its share of the bonds, so a formally empty shell has one too.", "What a shell has below the lowest energy that is counted, as in the 2s bands of N, O and F, is left out, so its count can be short.", "Energies are from the valence-band top, and states are counted down to −12 eV, or −17 for Ba 5p and As 4s. A shell may have gaps between its marks, so its centre is a mean and needn't be a level. Weight in a distant band can pull a mark far out, and the centre too.", "The shares of the highest filled and the lowest empty state are means over any states that are degenerate with them. Those within 0.3 eV can differ, since a flatter band nearby can outweigh that state.", "The rest of the states lies in shells that aren't named, such as most elements' outer s, or in no orbital, as between the atoms. Most metals' empty p shells aren't projected on, so their neighbours' counts and shares take in part of that weight.", "The empty d shell of Ba is projected on for the shares, and not for the counts.", "The d shell of Ba is wide enough to take in part of the neighbours' states, so its weight in the filled states can be too high.", "These states are calculated without spin–orbit coupling, which would split Ba 5p.", "The remaining notes are on the crystal's structure and ground state.", "The gap in r²SCAN+rVV10 is typically 20 to 30% too narrow, by our tests."], "structure": {"cell": {"a": 12.582, "b": 7.268, "c": 6.623, "beta": 95.31}, "sites": [["Ba", "4i", 0.165, 0, 0.302], ["Ba", "8j", 0.0825, 0.2468, 0.7767], ["As", "4i", 0.335, 0, 0.7542], ["N", "2a", 0, 0, 0], ["N", "2c", 0, 0, 0.5]], "relaxed_in": "r²SCAN+rVV10", "starting_structure": "a calculated one from the Alexandria database"}, "values": {"filled_shells": {"Ba 5p": {"electrons_per_atom": 5.9, "centre_eV": -13.12, "lower_mark_eV": -14.2, "upper_mark_eV": -12.1}, "As 4s": {"electrons_per_atom": 1.8, "centre_eV": -8.99, "lower_mark_eV": -9.2, "upper_mark_eV": -8.9}, "As 4p": {"electrons_per_atom": 4.8, "centre_eV": -1.01, "lower_mark_eV": -1.7, "upper_mark_eV": -0.5}, "N 2p": {"electrons_per_atom": 4.7, "centre_eV": -1.26, "lower_mark_eV": -1.8, "upper_mark_eV": -0.7}}, "shares_within_0.3_eV_of_the_valence_band_top_percent": {"As 4p": 50, "N 2p": 34, "Ba 5d": 10, "the rest": 6}, "shares_within_0.3_eV_of_the_conduction_band_bottom_percent": {"Ba 5d": 87, "As 4p": 2, "N 2p": 1, "As 4s": 1, "the rest": 8}, "shares_of_the_highest_filled_state_percent": {"As 4p": 54, "N 2p": 39, "Ba 5d": 2, "the rest": 5}, "shares_of_the_lowest_empty_state_percent": {"Ba 5d": 91, "As 4p": 3, "As 4s": 1, "the rest": 5}}, "ground_state": {"method": "r²SCAN+rVV10", "program": "our DFT code", "energy_above_hull_meV_per_atom": 0, "magnetic_order": "none"}, "notes_on_the_results": {"notes": ["The highest energy at which Ba 5p holds most of the states is −12.42 eV, and the next band begins 1.30 eV above that."]}, "run_times": {"this_property": ["Our DFT code, r²SCAN+rVV10 single point with density of states, 2 runs (10 atoms, 4×4×4 k-mesh, 9×9×9 k-mesh for the density of states): 32 to 35 s each on 16 vCPUs (AMD EPYC).", "Of these, the runs added for the analysis of the shells (methods run: r²SCAN+rVV10) used 8.5 vCPU-minutes.", "Of these, the runs added for the analysis of the band edges (methods run: r²SCAN+rVV10) used 9.3 vCPU-minutes.", "A calculation may also rest on runs that weren't added for it."]}}